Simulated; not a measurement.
{"formula": "Pt", "space_group": "Fm-3m", "property": "plasma frequency and Fermi velocity", "method": {"name": "r²SCAN", "program": "The DFT code and BoltzTraP2 26.3.1", "known_error": "In our tests on 28 metals, its plasma frequencies missed the measured ones by 13% in the median and were mostly too high, most of all in the magnets Fe and FeSn, at 1.7 and 2.6 times the measured."}, "notes": ["BoltzTraP2 interpolated the bands from 364 irreducible k-points. The sums over the Fermi surface are at 300 K, without spin–orbit coupling. The plasma frequency is Drude's, unscreened. All electrons are taken to have one mean free path λ, which isn't calculated. Correlations that make electrons heavier are left out."], "caution": "The crystal's structure or ground state is in some doubt; see the notes after the results.", "structure": {"cell": {"a": 3.94}, "sites": [["Pt", "4a", 0, 0, 0]], "relaxed_in": "r²SCAN", "starting_structure": "a measured one from the Crystallography Open Database"}, "values": {"plasma_frequency_eV": 8.86, "rms_fermi_velocity_1e5_m_per_s": 4.81, "resistivity_times_mean_free_path_1e-16_ohm_m2": 3.6}, "measured": ["Measured: plasma energy 5.15 eV (fcc, optical).", "Measured: plasma energy 5.1 eV."], "ground_state": {"method": "r²SCAN", "program": "dft", "energy_above_hull_meV_per_atom": 0, "magnetic_order": "none"}, "notes_on_the_results": {"notes": ["The remaining notes are on the crystal's structure and ground state.", "Learned potentials relaxed some other structures of this formula and put them higher, and DFT didn't calculate them, so one may still be lower."]}, "run_times": {"this_property": ["r²SCAN single point with band energies, 3 runs (1 atom, 14×14×14 k-mesh): from 1 s (bands at 165 k-points) to 1 s (bands at 320 k-points) on 4 vCPUs (AMD EPYC), summing to 3 s.", "BoltzTraP2, band interpolation and Boltzmann transport, 2 runs (1 atom, 4 bands): 9 s (165 irreducible k-points) and 13 s (364 irreducible k-points) on 4 vCPUs (Intel Xeon).", "Together these used 1.7 vCPU-minutes."]}}